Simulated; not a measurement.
{"formula": "LiTbSe2", "space_group": "R-3m", "property": "point defect", "of": {"defect": "N on Se's site"}, "method": {"name": "r²SCAN supercell at one k-point, searched from several starting structures in PBEsol, corrected for its size, and set against HSE06's band edges", "program": "VASP 6.6.1, with our DFT code for the band edges and the permittivity, and pydefect 0.10.1 for the correction", "known_error": "Twenty-four acceptors' levels were 0.26 eV from measured ones on average, and mostly too deep, and localised holes were up to 0.8 eV too deep; formation energies were 0.5 eV off for Schottky and Frenkel pairs, nearly all in halides, and a like calculation of neutral oxygen vacancies was 0.8 eV off."}, "notes": ["Charges from +1 to −1 were calculated, in a supercell of 48 atoms whose images lie 10.7 Å apart. There, at one mean-value k-point, away from Γ, VASP relaxed nine defect structures with PBEsol, and then, with r²SCAN, the best at each charge that the defect held. A relaxation stops, often at its first step in the second functional, once it is predicted to gain under 4 meV more in the first or 8 meV in the second, and that gain is counted. One that runs out of steps may have up to 50 meV left. The size correction (after Kumagai and Oba) uses a static permittivity of 17 to 21 by axis.", "Aligned by the mean electrostatic potential, HSE06's valence-band top lies 0.28 eV below r²SCAN's, and its conduction-band bottom 0.09 eV above r²SCAN's, whose gap is 1.94 eV with the supercell's settings. The 4f electrons of Tb are held in the core, so any band edge, level or trapping that they would bring is left out. Unless it is said below, a deep level stays put while those edges move, so its depth changes by that edge's shift.", "N₂ is taken as no richer than at 1000 K and 1 bar, and all else is at 0 K.", "Only the nearest neighbours are listed, so longer bonds may be left out.", "The remaining notes are on the crystal's structure and ground state.", "Tb is calculated as trivalent, with its 4f electrons held in the core, so their moment and levels are left out. Its PAW file is pslibrary's, regenerated with an added f projector that was set by agreement with VASP.", "The gap in r²SCAN is typically 20 to 30% too narrow, by our tests."], "caution": "Some of these results are doubtful; see the notes after them.", "structure": {"cell": {"a": 4.074, "c": 19.484}, "sites": [["Li", "3a", 0, 0, 0], ["Tb", "3b", 0, 0, 0.5], ["Se", "6c", 0, 0, 0.2507]], "relaxed_in": "r²SCAN", "starting_structure": "a calculated one from the Materials Project"}, "values": {"host_band_gap_eV": 2.31, "stable_charges": [0, -1], "further_charges_may_be_stable": true, "transition_levels": [{"charges": "0/-1", "above_valence_band_eV": 0.18, "below_conduction_band_eV": 2.12}], "formation_energy_with_fermi_level_at_valence_band_top_eV": {"0": 2.25, "-1": 2.43}, "formation_energy_with_fermi_level_in_mid_gap_eV": 1.28, "growth_for_these_energies": {"favours_the_defect": "most", "chemical_potentials_from_elements_at_0_K_eV": {"N": -1.03, "Se": -1.9}, "in_equilibrium_with": ["N₂ gas at 1000 K and 1 bar", "solid Li₂Se from the Materials Project", "solid TbN from the Materials Project"]}, "unpaired_electrons": {"0": 1, "-1": 0}}, "ground_state": {"method": "r²SCAN", "program": "our DFT code", "energy_above_hull_meV_per_atom": 0, "magnetic_order_without_4f_moments": "none"}, "notes_on_the_results": {"notes": ["At the level (0/−1) the hole is localised on a single N (one with 3 Tb neighbours), though it is at the point of spreading. Its energy is taken from the orbital that it empties, in the distorted cell with that orbital filled, since r²SCAN would spread it out, and moves with the valence-band top from r²SCAN to HSE06. In our tests holes that spread this far over their neighbours came out 0.2 to 0.3 eV too deep in a cell of the usual size. So this acceptor may really be shallow. It isn't known whether the defect can turn positive, since no starting structure put a second hole into the first one's distortion.", "At a charge of −1, it has 3 Tb at 2.18 Å, where Se had 3 Li at 2.85 Å and 3 Tb at 2.87 Å (of which 3 Li are now 3.54 to 3.63 Å away), and lies 0.8 Å off the site. At a charge of 0 the defect has the localised hole. 38% of its orbital is on one N, with 13% in all on two Tb and 6% on one Se nearby. The N's 3 bonds to Tb, of 2.18 Å, lengthen by 0.10 Å.", "The following capture's numbers are only for information, and aren't settled, since the carrier is loosely trapped, and in GaN such a one's emission came out 0.8 eV too low. At a charge of 0 the defect can capture an electron from the conduction-band bottom, which frees 2.12 eV. The atoms then move, by 2.5 amu^½ Å in mass-weighted distance, and give 0.50 eV to phonons, so the emission peaks at 1.63 eV. Of that relaxation, 0.18 eV is the correction for the cell's size, mostly for the ions' polarisation beyond it. The motion and its forces are only those within the cell. By the forces that set off that motion, the phonons' mean energy is 26 meV, and so the Huang–Rhys factor is 19. That makes the band 0.27 eV wide at half its height in the cold, and 0.39 eV at 300 K. The two states' parabolas cross 1.3 eV up, which is the classical barrier to capture without light. Any error in HSE06's gap passes into these energies.", "With the Fermi level at the valence-band top, the formation energy is 3.70 eV at a charge of +1. By these runs that charge is never stable, and in a larger cell the defect may not keep it.", "The remaining notes are on the crystal's structure and ground state.", "Learned potentials relaxed some other structures of this formula and put them higher, and DFT didn't calculate them, so one may still be lower."]}, "run_times": {"this_property": ["Our DFT code, r²SCAN single point (4 atoms, 108 k-points): 7 s on 4 vCPUs (AMD EPYC).", "Our DFT code, HSE06 single point with band energies (4 atoms, 108 k-points, bands at 1 k-point): 25 s on 16 vCPUs (AMD EPYC).", "Our DFT code, r²SCAN single point with band energies (4 atoms, 196 k-points, bands at 4 k-points): 8 s on 4 vCPUs (AMD EPYC).", "Our DFT code, r²SCAN DFPT Γ-point phonons, permittivity and Born charges with their ground state (4 atoms, 108 k-points, 864-point k-mesh for the field's response in a reduced basis, 1,176-point k-mesh for the sum of the electric susceptibility): 3.1 min on 4 vCPUs (Intel Xeon 6975P-C).", "Our DFT code, r²SCAN DFPT Γ-point phonons with their ground state (4 atoms, 392 k-points): 1.7 min on 4 vCPUs (Intel Xeon 6975P-C).", "pydefect, finite-size charge corrections, 11 runs: 2 to 4 s each on 4 vCPUs (Intel Xeon), summing to 35 s.", "Its runs, timed or not, include those on the perfect crystal, and any on an element, but not those behind its hull of competing phases."]}}